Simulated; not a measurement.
{"formula": "AuSnNb2S4", "space_group": "P-3m1", "property": "Bader charges", "method": {"name": "r²SCAN, with Bader's analysis of the density", "program": "our DFT code", "known_error": "In our tests on over 100 crystals, our DFT code's and VASP's mean charges of an element differed by 0.01 e in the median, and by about 0.3 e at most, in perchlorates, where our DFT code's match a calculation with all the electrons."}, "notes": ["Sites are numbered by element in the order of the structure's list, and are given only where an element's atoms differ by 0.05 e or more.", "A Bader charge is not an oxidation state: in a salt it's usually smaller, and in an alloy it also counts how the atoms share the space.", "Our own script averages the atoms' charges, and gives any maximum of the density on a bond between two like atoms of a non-metal or metalloid to those atoms.", "Electrons between the atoms, as in an electride, count as an atom's unless the density has a maximum there.", "The values leave out spin–orbit coupling."], "values": {"mean_charges_e": {"Au": 0.17, "Sn": 0.43, "Nb": 1.55, "S": -0.93}, "charges_of_unlike_sites_e": {"S1": -0.85, "S2": -1.0}, "mean_basin_volumes_Å3": {"Au": 23.3, "Sn": 27.6, "Nb": 13.1, "S": 20.7}}, "structure": {"cell": {"a": 3.351, "c": 16.434}, "sites": [["Au", "1a", 0, 0, 0], ["Sn", "1b", 0, 0, 0.5], ["Nb", "2d", "1/3", "2/3", 0.2348], ["S", "2c", 0, 0, 0.1411], ["S", "2c", 0, 0, 0.3287]], "relaxed_in": "r²SCAN", "starting_structure": "a calculated one from the Open Quantum Materials Database"}, "ground_state": {"method": "r²SCAN", "program": "our DFT code", "energy_above_hull_meV_per_atom": 25, "magnetic_order": "none"}, "run_times": {"this_property": ["Our DFT code, r²SCAN single point with Bader charges (8 atoms, 576 k-points): 21 s on 4 vCPUs (AMD EPYC)."]}}